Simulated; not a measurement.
{"formula": "Hf2RhIrBi2", "space_group": "Pm", "property": "band gap", "method": {"name": "HSE06, without phonons or spin–orbit coupling, but for the values that name the coupling", "program": "dft", "known_error": "In our tests on 13 compounds of Ru, Rh or Os without moments, to which it gave under 2.3 eV, HSE06's gap was always wider than the measured one, by 0.35 eV on average."}, "notes": ["The change that spin–orbit coupling makes to the gap is from HSE06 made self-consistent with it.", "The remaining notes are on the crystal's structure and ground state.", "The ground state's band edges weren't searched for again with spin–orbit coupling, so its gap with that may be too wide. The ground state's two gaps alone don't show whether spin–orbit coupling has inverted the bands."], "caution": "Some of these results are doubtful; see the notes after them.", "values": {"band_gap_eV": 0.4, "gap_type": "direct", "valence_top_at": "Γ", "conduction_bottom_at": "Γ", "least_direct_gap_eV": 0.4, "band_gap_with_spin_orbit_eV": 0.35, "least_direct_gap_with_spin_orbit_eV": 0.35}, "structure": {"cell": {"a": 7.838, "b": 4.524, "c": 15.002, "beta": 100.01}, "sites": [["Hf", "1a", 0, 0, 0], ["Hf", "1a", 0.2493, 0, 0.7494], ["Hf", "1a", 0.498, 0, 0.4985], ["Hf", "1a", 0.7487, 0, 0.2492], ["Hf", "1b", 0.2466, 0.5, 0.2482], ["Hf", "1b", 0.4956, 0.5, 0.9982], ["Hf", "1b", 0.7458, 0.5, 0.7485], ["Hf", "1b", 0.9968, 0.5, 0.4984], ["Rh", "1a", 0.4352, 0, 0.3105], ["Rh", "1a", 0.6852, 0, 0.0618], ["Rh", "1a", 0.9348, 0, 0.8116], ["Rh", "1b", 0.9346, 0.5, 0.3106], ["Ir", "1a", 0.1852, 0, 0.5613], ["Ir", "1b", 0.1856, 0.5, 0.0617], ["Ir", "1b", 0.4354, 0.5, 0.8114], ["Ir", "1b", 0.6849, 0.5, 0.5614], ["Bi", "1a", 0.1224, 0, 0.3722], ["Bi", "1a", 0.3764, 0, 0.1248], ["Bi", "1a", 0.6266, 0, 0.8756], ["Bi", "1a", 0.8735, 0, 0.6254], ["Bi", "1b", 0.1188, 0.5, 0.8727], ["Bi", "1b", 0.3718, 0.5, 0.6234], ["Bi", "1b", 0.6217, 0.5, 0.3721], ["Bi", "1b", 0.8694, 0.5, 0.1239]], "relaxed_in": "r²SCAN", "starting_structure": "a calculated one from the Open Quantum Materials Database"}, "ground_state": {"method": "r²SCAN", "program": "dft", "energy_above_hull_meV_per_atom": 0, "band_gap_eV": 0.14, "band_gap_with_spin_orbit_eV": 0.1, "magnetic_order": "none"}, "notes_on_the_results": {"notes": ["In so narrow a gap the coupling may have inverted the bands, which this calculation doesn't check."]}, "run_times": {"this_property": ["HSE06 single point with band energies, 4 runs (24 atoms): from 39 s (18 k-points, bands at 5 k-points) to 3.2 min (32 k-points, bands at 3 k-points) on 32 vCPUs, summing to 6.6 min.", "HSE06 single point with band energies, 2 runs (24 atoms, 8 k-points): 61 s (bands at 5 k-points) and 74 s (bands at 2 k-points) on 16 vCPUs.", "HSE06+SOC single point (24 atoms, 18 k-points): 4.0 min on 32 vCPUs (AMD EPYC).", "HSE06+SOC single point with band energies (24 atoms, 18 k-points, bands at 5 k-points): 21 min on 32 vCPUs (Intel Xeon).", "Together these used 18 vCPU-hours."]}}